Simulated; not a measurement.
{"property": "formation energy and charge levels of a defect in a 2D semiconductor or insulator", "host": "monolayer arsenene (buckled honeycomb)", "formula": "As", "defect": "Au on a site of As", "symbol": "Au_As", "series": ["Atoms on a site of As, in monolayer arsenene, with what is put in changing", "Monolayers with Au on the site of an atom, with the host changing"], "method": "Plane-wave PAW DFT in our DFT code, on a free-standing monolayer that repeats only in its plane, with no symmetry and no vibrations. r²SCAN+rVV10 made 87 rough relaxations in a cell of 32 sites at one k-point, from different sites, remade bonds, random moves and net spins, and from the lowest neutral shapes among 120 relaxations in a learned potential. The search had no starts from the learned potential PET-MAD. In 3,051 other cases its starts gave a neutral form over 0.1 eV (4% of a typical gap) below the other first starts' in 1.0%, and such a form of another defect in 2.4%. That test covered only neutral states. r²SCAN+rVV10 relaxed the lowest few at each charge in the main cell of 72 sites at Γ, and HSE06, which has no dispersion here, relaxed the lowest few of those, and each charge's shape at the next. r²SCAN+rVV10 also tried HSE06's lowest. rev-vdW-DF2 relaxed only r²SCAN+rVV10's lowest, or failing that HSE06's. Each of these three functionals has its own lattice, which is held. Forces were brought under 0.025 eV/Å. The charges from −2 to +2 were tried. The screened hybrid is a single point on HSE06's structure. It is r²SCAN with a share of exact exchange that follows the sheet's calculated screening, from 8% at short range to 100% at long range. Spin–orbit coupling is only in the values that name it, which are single points with any moment along the normal. Each listed charge's lowest state in the main cell was tested by our DFT code's search for lower electronic states. A charged cell is corrected to a lone defect by our own form of the dielectric-slab correction (after Komsa and others, Phys. Rev. X 4, 031044), with r²SCAN+rVV10's static polarisabilities and the far atoms' potentials.", "lab_check_and_known_error": "This kind missed its lab check for levels, sites and ionisation energies, and passed it for the type of doping. The levels were measured by tunnelling in Mo and W dichalcogenides on substrates, while these sheets are free, and are themselves uncertain by 0.1 to 0.35 eV. With spin–orbit shifts added, HSE06's one-electron levels missed 21 measured depths by 0.30 eV on average (14% of the gap, against a mark of 10%), mostly by being shallower, and ordered 87% of clearly different pairs rightly. Its charge transition levels missed 12 by 0.29 eV (15%), the screened hybrid's by 0.27 (14%), and both ordered only 55% rightly. HSE06 had the measured type of doping in 24 of 26 cases, and the site, shape or spin in 10 of 14, some of them measured on thicker crystals, and two hosts' ionisation energies missed by 3% on average. Before doubtful measurements were set aside those were 25 of 29, 10 of 15 and, for three hosts, 6%. No formation energy was checked against a measurement. In r²SCAN+rVV10, and mostly in Mo and W dichalcogenides, a cell about twice as large moved formation energies and levels by 0.02 eV on average (under 1% of the mean energy or gap), though a shallow carrier's can move by 0.2. In that functional VASP repeated 49 formation energies to 0.02 eV on average (0.7% of their mean size), and 99 levels to under 0.01 eV (0.3% of the gap). In 59 cases from across this kind, a search with three times the starts found an HSE06 state that was over 0.1 eV lower (4% of a typical gap) at 10 of 195 charges, by up to 0.85 eV, though at none in a Mo or W dichalcogenide.", "definitions": "A defect counts as named while its guests stay near their sites and no other atom leaves its own by most of a bond. Other defects of the same atoms, such as swaps, weren't searched in full. Charge transition levels are thermodynamic, between the lowest shapes and spins found at each charge, and include the weakly screened energy of charging a sheet in vacuum. Of the band gaps, only the screened hybrid's and G₀W₀'s have that energy too, so a level just beyond another method's edge (a negative depth) can be inside a free sheet's gap. The screened hybrid's depths can be a few tenths of an eV too large, as its gap is mostly wider than G₀W₀'s and lacks spin–orbit coupling. A substrate or a dielectric would narrow the gap, and make donors and acceptors shallower. A carrier spreads over the cell if its mean weight on the outer half of the atoms is over 60% of that on all. A charge that is only such a carrier isn't counted, and a method that doesn't hold a charge has no value for its levels. A defect that is positive at mid-gap acts as a donor, and one that is negative as an acceptor, while a neutral one may still be a deep trap. There two charges are given where a level lies within 0.1 eV, and a neutral defect's spread carrier counts as given up. The screening length is 2π times the in-plane polarisability. One-electron levels are Kohn–Sham eigenvalues above that method's valence band, aligned by the far atoms with no charge correction. They're among the ten bands on either side of the last filled one, less those that spread over the cell. Without spin or spin–orbit coupling each holds two electrons. HSE06's solid reservoirs have r²SCAN+rVV10's cells, which are scaled to its own minimum unless they hold layers, chains or molecules. In a limit that is rich in one of the host's elements, the monolayer sets the other's, and no further compound is considered. A method in which the monolayer is unstable against its elements has no such limits. Heights count from the bent sheet, and nearest atoms are in Å from the defect's middle, with z along the normal. Moments are Hirshfeld's. A small v is a vacancy.", "notes": ["Au_As(-1) bends or strains the whole cell, so its energy depends on the cell's size.", "In HSE06 the level to the charge +2 lies well inside the valence band, and isn't listed.", "In HSE06 the level to the charge -2 lies well inside the conduction band, and isn't listed.", "In HSE06 the charge +1 is stable over less than 0.15 eV, which is within the method's error."], "host_values": {"lattice_constants_Å": {"HSE06": [3.566], "r²SCAN+rVV10": [3.562], "rev-vdW-DF2": [3.593]}, "bonds_in_HSE06_Å": {"As–As": [2.47]}, "band_gap_eV": {"HSE06": 2.27, "screened hybrid": 3.08, "r²SCAN+rVV10": 1.92, "rev-vdW-DF2": 1.56, "r²SCAN+rVV10 with spin–orbit coupling": 1.8, "G₀W₀ from r²SCAN, on HSE06's structure": 3.05}, "valence_band_from_the_vacuum_eV": {"HSE06": -5.86, "screened hybrid": -6.29, "r²SCAN+rVV10": -5.67, "rev-vdW-DF2": -5.49, "r²SCAN+rVV10 with spin–orbit coupling": -5.54}, "static_screening_length_in_r²SCAN+rVV10_Å": 25.6}, "formation_energy_when_neutral_eV": {"caution": "Some of these results are doubtful; see the notes after them.", "from fcc Au and solid As (R-3m)": {"HSE06": 1.47, "r²SCAN+rVV10": 1.56, "rev-vdW-DF2": 1.25}, "with As from the monolayer itself": {"HSE06": 1.45, "r²SCAN+rVV10": 1.66, "rev-vdW-DF2": 1.37}, "notes_on_the_results": {"caution": ["The defect overlaps its images, so this value depends on the cell's size. In r²SCAN+rVV10 it moves by +0.29 eV from Γ to the zone's boundary. The defect bends or strains the whole cell, so its energies depend on the cell's size, and a substrate would change them."]}}, "charge_with_the_Fermi_level_at_mid_gap": {"HSE06": "0", "screened hybrid": "0", "r²SCAN+rVV10": "0", "rev-vdW-DF2": "0"}, "charges_stable_within_the_gap": {"HSE06": [1, 0, -1], "screened hybrid": [1, 0, -1]}, "charge_transition_levels": [{"transition": "(+1/0)", "caution": "Some of these results are doubtful; see the notes after them.", "from_the_vacuum_eV": {"HSE06": -5.75, "screened hybrid": -5.79, "r²SCAN+rVV10": -5.65, "rev-vdW-DF2": -5.56, "r²SCAN+rVV10 with spin–orbit coupling": -5.66}, "above_the_valence_band_eV": {"HSE06": 0.11, "screened hybrid": 0.5, "r²SCAN+rVV10": 0.01, "rev-vdW-DF2": -0.07, "r²SCAN+rVV10 with spin–orbit coupling": -0.11}, "below_the_conduction_band_eV": {"HSE06": 2.17, "screened hybrid": 2.58, "r²SCAN+rVV10": 1.9, "rev-vdW-DF2": 1.63, "r²SCAN+rVV10 with spin–orbit coupling": 1.91}, "notes_on_the_results": {"caution": ["The defect overlaps its images, so this value depends on the cell's size. In r²SCAN+rVV10 it moves by -0.17 eV from Γ to the zone's boundary."]}}, {"transition": "(0/-1)", "caution": "Some of these results are doubtful; see the notes after them.", "from_the_vacuum_eV": {"HSE06": -4.32, "screened hybrid": -4.37, "r²SCAN+rVV10": -4.25, "rev-vdW-DF2": -4.17, "r²SCAN+rVV10 with spin–orbit coupling": -4.24}, "above_the_valence_band_eV": {"HSE06": 1.53, "screened hybrid": 1.93, "r²SCAN+rVV10": 1.42, "rev-vdW-DF2": 1.33, "r²SCAN+rVV10 with spin–orbit coupling": 1.31}, "below_the_conduction_band_eV": {"HSE06": 0.74, "screened hybrid": 1.16, "r²SCAN+rVV10": 0.5, "rev-vdW-DF2": 0.24, "r²SCAN+rVV10 with spin–orbit coupling": 0.49}, "notes_on_the_results": {"caution": ["The defect overlaps its images, so this value depends on the cell's size. In r²SCAN+rVV10 it moves by -0.15 eV from Γ to the zone's boundary."]}}], "agreement_of_the_methods": "HSE06, r²SCAN+rVV10 and rev-vdW-DF2 agree on the sign of the formation energy from the elements, and span 0.31 eV, or 20% of the largest. HSE06, screened hybrid, r²SCAN+rVV10 and rev-vdW-DF2 agree on its charge at mid-gap. From the vacuum, the 4 functionals' (+1/0) levels span 0.23 eV, or 10% of HSE06's gap. From the vacuum, the 4 functionals' (0/-1) levels span 0.20 eV, or 9% of HSE06's gap.", "states": [{"charge": 1, "method": "HSE06", "net_spin_μB": 1, "structure": "One Au lies 1.18 Å inwards and 0.16 Å sideways from a site of As, with 3 As at 2.48 (×2) and 2.51 Å. The sheet bends by 0.4 Å across the cell.", "largest_moments_μB": ["As 0.21", "As 0.20", "Au 0.12"], "Bader_charges_e": ["Au -0.23"], "one_electron_levels_in_the_gap_eV": {"HSE06": ["0.23: up, filled, 92% on As, 8% on Au", "0.89: up, empty, 84% on As, 16% on Au", "0.77: down, empty, 88% on As, 12% on Au", "0.99: down, empty, 84% on As, 16% on Au"], "r²SCAN+rVV10 with spin–orbit coupling": ["0.15: filled", "0.41: empty", "0.58: empty", "0.68: empty"]}, "charge_correction_eV": 0.67, "nearest_atoms": ["Au 0.07 0.04 -0.80", "As 2.03 -1.42 -1.25", "As -0.24 2.46 -1.19", "As -2.09 -1.18 -1.13", "As -3.53 -0.02 0.48", "As -1.78 -3.05 0.44", "As 1.66 2.97 0.32", "As 3.40 -0.05 0.28", "As -1.85 3.04 0.54", "As 1.71 -3.12 0.46"]}, {"charge": 0, "method": "HSE06", "net_spin_μB": 0, "structure": "One Au lies 1.50 Å inwards and 0.29 Å sideways from a site of As, with 3 As at 2.45 and 2.48 (×2) Å. The sheet bends by 0.5 Å across the cell.", "Bader_charges_e": ["Au -0.27"], "one_electron_levels_in_the_gap_eV": {"HSE06": ["0.35: filled, 90% on As, 10% on Au", "1.29: empty, 83% on As, 17% on Au"], "r²SCAN+rVV10 with spin–orbit coupling": ["0.24 (×2): filled", "0.91 (×2): empty"]}, "nearest_atoms": ["Au 0.00 0.15 -1.23", "As -0.01 2.52 -1.82", "As 1.86 -1.50 -1.20", "As -1.86 -1.49 -1.20", "As 3.37 -0.11 0.20", "As -3.38 -0.11 0.20", "As 1.68 2.94 -0.05", "As -1.68 2.95 -0.04", "As -1.74 -3.18 0.55", "As 1.73 -3.18 0.56"], "next_states_found": [{"higher_by_eV": {"HSE06": 0.1}, "net_spin_μB": 2, "structure": "One Au lies 1.55 Å inwards from a site of As, with 3 As at 2.49 Å. The sheet bends by 0.5 Å across the cell."}]}, {"charge": -1, "method": "HSE06", "net_spin_μB": 1, "structure": "One Au lies 1.55 Å inwards and 0.27 Å sideways from a site of As, with 3 As at 2.46 (×2) and 2.56 Å. The sheet bends by 0.7 Å across the cell.", "largest_moments_μB": ["As 0.35", "Au 0.19", "As 0.07", "As 0.06"], "Bader_charges_e": ["Au -0.28"], "one_electron_levels_in_the_gap_eV": {"HSE06": ["0.68: up, filled, 88% on As, 12% on Au", "0.91: up, filled, 83% on As, 17% on Au", "0.76: down, filled, 88% on As, 12% on Au", "1.74: down, empty, 83% on As, 17% on Au"], "r²SCAN+rVV10 with spin–orbit coupling": ["0.56: filled", "0.62: filled", "0.85: filled", "1.34: empty"]}, "charge_correction_eV": 0.72, "nearest_atoms": ["Au -0.11 0.07 -1.49", "As -2.02 -1.47 -1.67", "As 0.26 2.49 -1.68", "As 2.10 -1.21 -1.48", "As 3.54 -0.07 0.14", "As 1.83 -3.03 0.15", "As -1.56 2.93 -0.07", "As -3.32 -0.12 -0.06", "As -1.66 -3.08 0.14", "As 1.84 2.97 0.12"]}], "lowest_neutral_shapes_of_the_search": [{"method": "r²SCAN+rVV10, roughly, in the small cell", "above_the_lowest_eV": 0.0, "net_spin_μB": 0, "structure": "One Au lies 1.42 Å inwards and 0.30 Å sideways from a site of As, with 3 As at 2.45 Å. The sheet bends by 0.2 Å across the cell."}, {"method": "r²SCAN+rVV10, roughly, in the small cell", "above_the_lowest_eV": 1.14, "net_spin_μB": 0, "structure": "One As lies 0.46 Å outwards and 1.10 Å sideways from a site of As, with 1 Au at 2.38 Å and 2 As at 2.46 and 2.55 Å. From it, that site's other neighbours are 1 As at 3.78 Å. One Au lies 0.27 Å from the sheet's middle plane, in a hollow, with 5 As at 2.38, 2.48, 2.54, 2.73 and 2.81 Å. A site of As is empty, and around it As–As is 4.29 Å, against 3.56 Å in the perfect sheet. Those two sites are 2.48 Å apart. The sheet bends by 0.2 Å across the cell."}], "run_times": ["r²SCAN+rVV10 single point in our DFT code (32 atoms): 14 s on 4 vCPUs (AMD EPYC).", "r²SCAN+rVV10 rough relaxations of the search, up to eight in turn, in our DFT code, 19 runs (32 atoms): 41 to 1,177 s each on 4 vCPUs (AMD EPYC 9755).", "relaxations with a learned potential, and not DFT (32 atoms): 5 s on one shared H100.", "r²SCAN+rVV10 single point in our DFT code, 7 runs (72 atoms): 25 to 128 s each on 16 vCPUs (AMD EPYC, AMD EPYC 9755, Intel Xeon, Intel Xeon Platinum 8488C).", "r²SCAN+rVV10 relaxation in our DFT code, 11 runs (72 atoms): 102 to 593 s each on 16 vCPUs (AMD EPYC 9755, Intel Xeon 6975P-C).", "HSE06 single point in our DFT code (72 atoms): 18 s on one H200.", "HSE06 relaxation in our DFT code, 18 runs (72 atoms): 12 to 45 s each on one H100.", "HSE06 search for a lower electronic state in our DFT code, 5 runs (72 atoms): 23 to 37 s each on one H100.", "r²SCAN+rVV10 search for a lower electronic state in our DFT code, 6 runs (72 atoms): 242 to 416 s each on 16 vCPUs (AMD EPYC 9755).", "screened hybrid single point in our DFT code (72 atoms): 23 s on one H200.", "screened hybrid single point with a search for a lower electronic state in our DFT code, 5 runs (72 atoms): 34 to 71 s each on one H100.", "rev-vdW-DF2 single point in our DFT code (72 atoms): 17 s on 16 vCPUs (AMD EPYC).", "rev-vdW-DF2 relaxation with a search for a lower electronic state in our DFT code, 5 runs (72 atoms): 101 to 262 s each on 16 vCPUs (AMD EPYC 9755, Intel Xeon Platinum 8488C).", "r²SCAN+rVV10 spin–orbit single point in our DFT code (72 atoms): 10 s on one H200.", "r²SCAN+rVV10 spin–orbit single point with a search for a lower electronic state in our DFT code, 5 runs (72 atoms): 14 to 23 s each on one H100."]}